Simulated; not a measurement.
{"formula": "Sr2HCl2F", "space_group": "P-4m2", "property": "refractive index and optical absorption", "method": {"name": "r²SCAN by independent particles, moved to HSE06's gap, without excitons, local fields, phonons or spin–orbit coupling", "program": "dft", "known_error": "In our tests on 54 crystals with direct gaps over 1.2 eV, it missed the refractive index measured below the gap by 3% on average, while Abbe numbers were about a quarter too high, and absorption near the edge was often only half the measured."}, "notes": ["The onsets rest on HSE06's gap, which is too narrow in such halides, and leave out excitons, which lower a real edge and so take back part of that error. In our tests on five, that gap lay from 1.5 eV under the measured edge of absorption to 0.3 above it.", "The remaining notes are on the crystal's structure and ground state.", "The gap of a halide in r²SCAN is typically 25 to 35% too narrow, by our tests."], "values": {"refractive_index_at_long_wavelengths": 1.74, "electronic_permittivity": 3.04, "refractive_index_at_589_nm": 1.77, "birefringence_at_long_wavelengths": 0.002, "birefringence_at_589_nm": 0.001, "abbe_number": 45, "onset_of_direct_absorption_at_1_per_μm_eV": 5.64, "onset_above_band_gap_eV": 0.06, "onset_of_direct_absorption_at_10_per_μm_eV": 6.65, "direct_absorption_at_589_nm_per_μm": 0, "efficiency_of_an_ideal_solar_cell_0.5_μm_thick_by_direct_absorption_percent": 0.0}, "structure": {"cell": {"a": 4.119, "c": 6.955}, "sites": [["Sr", "2g", 0, 0.5, 0.2002], ["H", "1a", 0, 0, 0], ["Cl", "2g", 0, 0.5, 0.6472], ["F", "1b", 0.5, 0.5, 0]], "relaxed_in": "r²SCAN", "starting_structure": "a calculated one from the Open Quantum Materials Database"}, "ground_state": {"method": "r²SCAN", "program": "dft", "energy_above_hull_meV_per_atom": 3, "magnetic_order": "none"}, "notes_on_the_results": {"notes": ["Every transition is moved up by 0.67 eV, which makes the least direct gap 5.58 eV, as in HSE06. That is also its band gap.", "The transition across r²SCAN's least direct gap, at Z, is allowed: its Kane energy 2|p|²/m is 1.77 eV, as a mean over polarisations (0.00 across c and 5.3 along c).", "Some polarisation reaches 1 per μm at 5.59 eV, and at 6.51 eV all of them do, a spread of 0.93 eV. By axis, it is first reached at 6.51 eV across c and 5.59 eV along c.", "Up to 13 eV, the mean ε₂, smoothed by 0.1 eV, has peaks of 2.9 at 7.6 eV and 5.5 at 9.1 eV."]}, "run_times": {"this_property": ["HSE06 single point with band energies (6 atoms, 75 k-points, bands at 5 k-points): 7 s on 16 vCPUs (Intel Xeon).", "r²SCAN single point with independent-particle optics (6 atoms, 128 k-points, 55 bands, k·p interpolation between the k-points): 22 s on 4 vCPUs (AMD EPYC).", "r²SCAN single point with independent-particle optics (6 atoms, 128 k-points, 1 k-point for the optics, 25 empty bands): 7 s on 4 vCPUs (Intel Xeon).", "Together these used 3.8 vCPU-minutes."]}}